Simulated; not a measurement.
{"formula": "NaHg6In", "space_group": "Cmmm", "property": "plasma frequency and Fermi velocity", "method": {"name": "r²SCAN", "program": "The DFT code and BoltzTraP2 26.3.1", "known_error": "In our tests on 28 metals, its plasma frequencies missed the measured ones by 13% in the median and were mostly too high, most of all in the magnets Fe and FeSn, at 1.7 and 2.6 times the measured."}, "notes": ["BoltzTraP2 interpolated the bands from 1171 irreducible k-points. The sums over the Fermi surface are at 300 K, without spin–orbit coupling. The plasma frequency is Drude's, unscreened. All electrons are taken to have one mean free path λ, which isn't calculated. Correlations that make electrons heavier are left out."], "structure": {"cell": {"a": 8.987, "b": 9.67, "c": 4.649}, "sites": [["Na", "2a", 0, 0, 0], ["Hg", "4e", 0.25, 0.25, 0], ["Hg", "4h", 0.2515, 0, 0.5], ["Hg", "4j", 0, 0.2379, 0.5], ["In", "2b", 0.5, 0, 0]], "relaxed_in": "r²SCAN", "starting_structure": "a calculated one from the Alexandria database"}, "values": {"plasma_frequency_eV": 5.31, "rms_fermi_velocity_1e5_m_per_s": 9.56, "resistivity_times_mean_free_path_1e-16_ohm_m2": 17.6, "lowest_plasma_frequency_eV": 5.2, "highest_plasma_frequency_eV": 5.44, "resistivity_times_mean_free_path_along_best_axis_1e-16_ohm_m2": 17.1, "resistivity_times_mean_free_path_along_worst_axis_1e-16_ohm_m2": 18.4}, "ground_state": {"method": "r²SCAN", "program": "dft", "energy_above_hull_meV_per_atom": 14, "magnetic_order": "none"}, "notes_on_the_results": {"notes": ["The plasma frequency is 5.44 eV along a, 5.30 along c and 5.20 along b, with a root mean square of 5.31. On their own k-mesh, these sums have 0.30 states per eV and atom at the Fermi level.", "The resistivity times λ is 17.1 × 10⁻¹⁶ Ω m² along a, 17.3 along c and 18.4 along b, with a harmonic mean of 17.6."]}, "run_times": {"this_property": ["r²SCAN single point with band energies (8 atoms, 216 k-points, bands at 75 k-points): 10 s on 4 vCPUs (AMD EPYC).", "r²SCAN single point with band energies, 7 runs (8 atoms, 216 k-points): from 7 s (bands at 173 k-points) to 27 s (bands at 320 k-points) on 16 vCPUs, summing to 1.7 min.", "BoltzTraP2, band interpolation and Boltzmann transport, 4 runs (8 atoms, 5 bands): from 13 s (173 irreducible k-points) to 24 s (1,171 irreducible k-points) on 4 vCPUs (AMD EPYC), summing to 70 s.", "Together these used 32 vCPU-minutes."]}}